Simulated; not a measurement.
{"formula": "Bi3Ni18AsS16", "space_group": "I4/mmm", "property": "Bader charges", "method": {"name": "r²SCAN, with Bader's analysis of the density", "program": "our DFT code", "known_error": "In our tests on over 100 crystals, our DFT code's and VASP's mean charges of an element differed by 0.01 e in the median, and by about 0.3 e at most, in perchlorates, where our DFT code's match a calculation with all the electrons."}, "notes": ["Sites are numbered by element in the order of the structure's list, and are given only where an element's atoms differ by 0.05 e or more.", "A Bader charge is not an oxidation state: in a salt it's usually smaller, and in an alloy it also counts how the atoms share the space.", "Our own script averages the atoms' charges, and gives any maximum of the density on a bond between two like atoms of a non-metal or metalloid to those atoms.", "Electrons between the atoms, as in an electride, count as an atom's unless the density has a maximum there.", "The values leave out spin–orbit coupling."], "values": {"mean_charges_e": {"Bi": 0.84, "Ni": 0.45, "As": -0.2, "S": -0.65}, "charges_of_unlike_sites_e": {"Bi1": 0.56, "Bi2": 0.97, "Ni1": 0.37, "Ni2": 0.47, "Ni3": 0.45, "S1": -0.59, "S2": -0.72}, "mean_basin_volumes_Å3": {"Bi": 21.9, "Ni": 10.9, "As": 17.0, "S": 17.7}}, "structure": {"cell": {"a": 10.212, "c": 10.751}, "sites": [["Bi", "2a", 0, 0, 0], ["Bi", "4d", 0, 0.5, 0.25], ["Ni", "4c", 0, 0.5, 0], ["Ni", "16m", 0.1445, 0.1445, 0.3788], ["Ni", "16m", 0.1714, 0.1714, 0.1256], ["As", "2b", 0, 0, 0.5], ["S", "16l", 0.1632, 0.3479, 0], ["S", "16n", 0, 0.2269, 0.2412]], "relaxed_in": "r²SCAN", "starting_structure": "a measured one from the Crystallography Open Database"}, "ground_state": {"method": "r²SCAN", "program": "our DFT code", "energy_above_hull_meV_per_atom": 17, "magnetic_order": "none"}, "run_times": {"this_property": ["Our DFT code, r²SCAN single point with Bader charges (38 atoms, 192 k-points): 60 s on 16 vCPUs (AMD EPYC)."]}}